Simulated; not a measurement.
{"step": "SiF3I* → SiF3* + I*", "face": "PtSi(011)", "about": "Part of a network of reactions for the thermal atomic layer deposition of PtSi on itself. The slab was cut from the crystal at rev-vdW-DF2's lattice (a = 5.657, b = 3.626, c = 5.967 Å), and is 8.2 Å thick, with its lowest 50% of atoms held and Si outermost. In rev-vdW-DF2 it had the lowest surface energy of 37 endings of 9 low-index faces that aren't polar, each in its smallest cell, at chemical potentials midway between those of the film's equilibria with its two neighbouring solids. In rev-vdW-DF2's tests of this slab with Cl, CO and an adatom, a finer k-mesh than the energies' moved an energy of adsorption by up to 0.02 eV (1.4%), and more held layers by 0.11 eV (9.7%), where the percentages are of those energies' mean size.", "method": "Plane-wave PAW DFT in our DFT code. rev-vdW-DF2 made the structures and vibrations, from starts that learned potentials proposed, and r²SCAN+rVV10, optB88-vdW and RPBE are single points on those structures. optB88-vdW is close kin to rev-vdW-DF2, so their agreement shows little, and RPBE has no dispersion, so it binds large fragments too weakly. A star marks what is adsorbed. Each fragment is alone in its cell on a clean face, where a film that grows is crowded and rough. Energies are electronic, with no zero-point energy unless they say so. The slab is Pt48Si48, with its lowest 48 atoms held, in a cell of 1.58 nm² by 27.5 Å, with a dipole correction. Its k-mesh is 2×2 shifted for structures and 2×2 shifted for energies, which are extrapolated from a Gaussian smearing of 0.2 eV. Each energy had a search for lower electronic states. rev-vdW-DF2's also tested for a magnet, and the other methods have spin only where it found one. Wavenumbers are with the slab held still, so by the reduced mass the stretch of a bond to one of its atoms is too low, by up to about half where that atom is much the lighter. Reactants and products are each at their lowest found, and apart, from runs that aren't among those timed here. For a metal complex that any cycle doses, a whole silane, H2, O2, O3 and N2O, that is only among the forms in which it lands from the gas. Free molecules and solids were relaxed in rev-vdW-DF2 too, in cells and meshes of their own, and each method has one cutoff for them and the slab. Atoms count as bonded within 1.22 times the sum of their covalent radii plus 0.1 Å, and hollows of different stacking aren't told apart.", "search": "The learned potential PET-MAD began 18 scans and 40 guesses with the bonds half made, and refined the lowest, which it also tried at 24 other places. Another learned potential climbed from 32 copies of the lowest tops. DFT tried 3 of the lowest paths, and a lower one may exist. Moves between sites and conformers are taken to be faster than the step. One calculator jumped between all these structures, which is the likely cause of any warning on its trajectory's energy.", "known_errors": ["Against 15 barriers of small molecules on Ru, Rh, Ir and NiAl, derived from measurements (three are those of functionals that match molecular beams, one of them RPBE), the mean absolute error was 0.41 eV (46% of the mean size) in rev-vdW-DF2, 0.50 (55%) in r²SCAN+rVV10, 0.35 (39%) in optB88-vdW and 0.16 (18%) in RPBE. On average rev-vdW-DF2 put the 7 from the gas 0.56 eV (77%) too low, the 5 splittings on the surface 0.29 eV (31%) too low and the 3 recombinations 0.28 eV (22%) too high. In rev-vdW-DF2, 29 differences between them of over 0.2 eV (0.87 on average) were 58% off, and 86% had the right sign. So rev-vdW-DF2 missed our pass mark (0.2 eV and 25%, with differences under 50% off and 85% right in sign). RPBE met it. Trends between faces are barely tested. No measured case had a halogen, a precursor or a large ligand, or was on Mo or a silicide.", "A random 162 steps were searched again on PET-MAD alone, about three times as hard and from another seed. In rev-vdW-DF2 its top was over 0.1 eV lower (about 14% of a typical barrier) in 24, and that much higher in 11. Only 10 of the lower ones were converged saddles that lead to the products, and those were at most 0.5 eV lower.", "As a test of the program alone, VASP made r²SCAN+rVV10 single points on the same structures for 1099 steps of smaller fragments without spin. Its barriers differed from our DFT code's by a mean 0.004 eV (0.6% of their mean size), and by at most 0.03."], "outcome": "The top is a saddle that was converged on DFT's forces, with a negative curvature along its mode. DFT relaxations from its two sides gave the structures before and after it. Those could stop at 0.05 eV/Å, so either may be a shelf and no true minimum.", "top_above_the_reactants_eV": {"rev-vdW-DF2": 0.31, "r²SCAN+rVV10": 0.32, "optB88-vdW": 0.34, "RPBE": 0.5, "range": "0.19 eV, 52% of their mean size (0.03 eV without RPBE)"}, "top_above_the_free_molecule_eV": {"rev-vdW-DF2": -0.03, "r²SCAN+rVV10": -0.08, "optB88-vdW": -0.11, "RPBE": 0.68, "range": "0.79 eV, 351% of their mean size (0.08 eV without RPBE)", "signs": "differ, but only by RPBE's"}, "reaction_energy_eV": {"rev-vdW-DF2": -1.5, "r²SCAN+rVV10": -1.73, "optB88-vdW": -1.46, "RPBE": -1.44, "range": "0.29 eV, 19% of their mean size (0.27 eV without RPBE)", "signs": "agree"}, "rates": {"about": "By transition-state theory, at kT/h over the highest in free energy of the top and the two sides, with no tunnelling, diffusion or count of equivalent paths. Where two fragments meet, a constant is per site, and is to be multiplied by both coverages. The adsorbate's atoms vibrate harmonically on a rigid slab, with imaginary modes and those under 50 cm⁻¹ raised to that, which understates the entropy of what is loosely bound.", "°C": [200, 300, 400], "forward": {"rev-vdW-DF2_zero_point_change_to_the_top_eV": -0.02, "rev-vdW-DF2_prefactor_over_the_top_at_300_°C_per_s": "1.4e+12", "log10_rate_constant_per_s": {"rev-vdW-DF2": [9.0, 9.6, 10.0], "r²SCAN+rVV10": [8.9, 9.5, 9.9], "optB88-vdW": [8.7, 9.3, 9.8], "RPBE": [7.0, 7.9, 8.6], "range": [2.0, 1.7, 1.4], "range_without_RPBE": [0.3, 0.3, 0.2]}}, "backward": {"rev-vdW-DF2_zero_point_change_to_the_top_eV": -0.01, "rev-vdW-DF2_prefactor_over_the_top_at_300_°C_per_s": "2.1e+12", "log10_rate_constant_per_s": {"rev-vdW-DF2": [-6.9, -3.5, -1.1], "r²SCAN+rVV10": [-9.5, -5.7, -3.0], "optB88-vdW": [-6.8, -3.4, -1.1], "RPBE": [-8.2, -4.6, -2.1], "range": [2.7, 2.3, 1.9], "range_without_RPBE": [2.7, 2.3, 1.9]}}, "from_the_gas": {"about": "Of an ideal gas that is trapped at every collision, and then either leaves or takes this step, on 15 sites a nm².", "collisions_per_site_and_s_at_10_Pa": [5500.0, 5000.0, 4600.0], "log10_chance_per_collision": {"rev-vdW-DF2": [-4.2, -4.0, -3.9], "r²SCAN+rVV10": [-3.6, -3.6, -3.5], "optB88-vdW": [-3.3, -3.4, -3.3], "RPBE": [-11.7, -10.3, -9.2], "range": [8.4, 6.9, 5.9], "range_without_RPBE": [0.9, 0.6, 0.6]}}}, "in_rev-vdW-DF2": {"apart": {"SiF3I*": "no bond to the slab", "SiF3*": "Si to 1 Si", "I*": "I to 1 Si"}, "along_the_path": {"before": {"eV_against_the_top_on_the_structures_mesh": -0.26, "parting_Si2–I5_Å": 2.4, "bonded": "no bond to the slab"}, "top": {"eV_against_the_top_on_the_structures_mesh": 0.0, "parting_Si2–I5_Å": 2.51, "bonded": "Si to 1 Si"}, "after": {"eV_against_the_top_on_the_structures_mesh": -1.78, "parting_Si2–I5_Å": 4.19, "bonded": "Si to 1 Si; I to 1 Si"}}, "at_the_top": {"bonds_to_the_slab_Å": {"Si2–Si(s)": [2.93]}, "own_bonds_Å": {"F1–Si2": 1.6, "Si2–F3": 1.6, "Si2–F4": 1.59, "Si2–I5": 2.51}, "bader_charge_e": -0.08, "bader_charges_e": {"F1": -0.84, "Si2": 2.81, "F3": -0.86, "F4": -0.85, "I5": -0.35}, "work_function_eV": {"clean": 5.07, "with_it": 5.4}, "largest_move_of_a_slab_atom_Å": 0.07, "wavenumbers_cm-1": "89i 13 21 22 66 69 127 166 198 240 334 415 769 865 922", "structure_Å": "F1 0.00 0.00 4.52; Si2 -0.26 0.01 2.94; F3 -1.35 -1.14 2.78; F4 -0.81 1.49 2.71; I5 2.10 -0.53 2.27; Si(s) -0.53 0.01 0.03"}}, "notes": ["SiF3I* is taken as it lands from the gas, with no full bond from its Si to the slab. A form with one may be much lower, and may be the one in which it lands on another face.", "In RPBE the reactant lies above the free molecule at this structure, so that method's rates here mean little."], "run_times": ["a search for a fragment's poses with the learned potential PET-MAD (101 atoms): 925 s on 16 vCPUs (Intel Xeon).", "a search for a step's saddles with the learned potential PET-MAD (101 atoms): 1,418 s on 16 vCPUs (Intel Xeon).", "rev-vdW-DF2 search for a saddle and its ends in our DFT code, with the learned potential PET-MAD choosing the steps, 2 runs (101 atoms): 663 to 943 s each on 16 vCPUs (AMD EPYC).", "rev-vdW-DF2 relaxation of a slab in our DFT code (96 atoms): 43 s on 16 vCPUs (AMD EPYC).", "rev-vdW-DF2 single point on a slab in our DFT code, with a search for lower electronic states, 3 runs (96 to 101 atoms): 36 to 741 s each on 16 vCPUs (AMD EPYC, Intel Xeon).", "r²SCAN+rVV10 single point on a slab in our DFT code, with a search for lower electronic states, 2 runs (96 to 101 atoms): 139 to 297 s each on 16 vCPUs (AMD EPYC).", "optB88-vdW single point on a slab in our DFT code, with a search for lower electronic states, 2 runs (96 to 101 atoms): 39 to 49 s each on 16 vCPUs (AMD EPYC).", "RPBE single point on a slab in our DFT code, with a search for lower electronic states, 2 runs (96 to 101 atoms): 25 to 95 s each on 16 vCPUs (AMD EPYC, Intel Xeon).", "searches for saddles and their ends with a learned potential, and not DFT (101 atoms): 55 s on one shared H100.", "rev-vdW-DF2 force constants of an adsorbate by finite differences in our DFT code (101 atoms): 930 s on 16 vCPUs (AMD EPYC)."]}